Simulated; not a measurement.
{"formula": "TlBa2(OH)7", "space_group": "C2/c", "property": "Bader charges", "method": {"name": "r²SCAN, with Bader's analysis of the density", "program": "our DFT code", "known_error": "In our tests on over 100 crystals, our DFT code's and VASP's mean charges of an element differed by 0.01 e in the median, and by about 0.3 e at most, in perchlorates, where our DFT code's match a calculation with all the electrons."}, "notes": ["Sites are numbered by element in the order of the structure's list, and are given only where an element's atoms differ by 0.05 e or more.", "A Bader charge is not an oxidation state: in a salt it's usually smaller, and in an alloy it also counts how the atoms share the space.", "Our own script averages the atoms' charges, and gives any maximum of the density on a bond between two like atoms of a non-metal or metalloid to those atoms.", "The values leave out spin–orbit coupling.", "The remaining notes are on the crystal's structure and ground state.", "The gap in r²SCAN is typically 20 to 30% too narrow, by our tests."], "structure": {"cell": {"a": 11.915, "b": 6.512, "c": 10.591, "beta": 98.65}, "sites": [["Tl", "4c", 0.25, 0.25, 0], ["Ba", "8f", 0.1197, 0.1885, 0.6327], ["O", "4e", 0, 0.5099, 0.25], ["O", "8f", 0.0972, 0.051, 0.8986], ["O", "8f", 0.1678, 0.4539, 0.4575], ["O", "8f", 0.1894, 0.2081, 0.196], ["H", "4e", 0, 0.362, 0.25], ["H", "8f", 0.1073, 0.4834, 0.3855], ["H", "8f", 0.1322, 0.0603, 0.3577], ["H", "8f", 0.1385, 0.3222, 0.2023]], "relaxed_in": "r²SCAN", "starting_structure": "a calculated one from the Materials Project"}, "values": {"mean_charges_e": {"Tl": 1.63, "Ba": 1.66, "O": -1.27, "H": 0.56}, "charges_of_unlike_sites_e": {"H1": 0.52, "H2": 0.6, "H3": 0.55, "H4": 0.55}, "mean_basin_volumes_Å3": {"Tl": 16.1, "Ba": 24.7, "O": 17.2, "H": 2.4}}, "ground_state": {"method": "r²SCAN", "program": "our DFT code", "energy_above_hull_meV_per_atom": 0, "magnetic_order": "none"}, "run_times": {"this_property": ["Our DFT code, r²SCAN single point with Bader charges (34 atoms, 108 k-points): 17 s on 16 vCPUs (AMD EPYC)."]}}